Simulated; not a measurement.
{"formula": "Na2Cr2TaSe6", "space_group": "C2/m", "property": "magnetic ground state among collinear orders", "method": {"name": "r²SCAN", "program": "dft", "known_error": "On insulators without a U in our tests, it told rightly whether a magnet has a net moment or is an antiferromagnet in 124 of 135, missed measured ordered moments by 0.4 μB on average, and gave an order to 9 of 22 that really have none. Its competing phases and elements may have used any of our builds. Put on one zero, their energies agreed within 0.13 meV per atom in nine of ten, but about one magnetic run in fifty ended in another state."}, "notes": ["The moments are spins alone, and a site's is that within a sphere whose radius is about 0.4 of its atom's shortest bond.", "A label such as Se1 counts that element's sites, in the structure's order.", "The values with spin–orbit coupling rest on a further run, with no atom moved and the spins started along c. All the others leave it out."], "caution": "Some of these results are doubtful; see the notes after them.", "structure": {"cell": {"a": 6.37, "b": 11.344, "c": 7.304, "beta": 107.03}, "sites": [["Na", "4g", 0, 0.1665, 0], ["Cr", "4h", 0, 0.3338, 0.5], ["Ta", "2c", 0, 0, 0.5], ["Se", "4i", 0.267, 0, 0.2915], ["Se", "8j", 0.2326, 0.1711, 0.7028]], "relaxed_in": "r²SCAN", "starting_structure": "a calculated one from the Alexandria database"}, "values": {"magnetic_order": "ferromagnetic", "kind_of_order_is_decided_in_this_method": false, "net_moment_μB_per_formula_unit": 7.0, "magnetisation_T": 0.32, "site_moments_μB": {"Cr": 3.03, "Ta": 0.54, "Se1": -0.05, "Se2": -0.08}, "with_spin_orbit": {"sizes_of_spin_moments_μB": {"Cr": 3.03, "Ta": 0.52}, "net_spin_moment_μB_per_formula_unit": 6.97}, "without_it_on_the_same_k_points": {"sizes_of_spin_moments_μB": {"Cr": 3.03, "Ta": 0.54}, "net_spin_moment_μB_per_formula_unit": 7.0}, "list_of_orders": [{"order": "parallel spins", "energy_meV_per_magnetic_atom": 0}, {"order": "spins opposed in none of the Cr–Ta pairs at 3.70 Å and half of the Ta–Ta pairs at 7.30 Å", "energy_meV_per_magnetic_atom": 0.3}, {"order": "spins opposed in none of the Cr–Ta pairs at 3.70 Å and all of the Ta–Ta pairs at 7.30 Å", "energy_meV_per_magnetic_atom": 0.5}, {"order": "spins opposed in all of the Cr–Ta pairs at 3.70 Å and all of the Ta–Ta pairs at 7.30 Å", "energy_meV_per_magnetic_atom": 13.6}, {"order": "Cr opposed to Ta (spins opposed in all of the Cr–Ta pairs at 3.70 Å and none of the Ta–Ta pairs at 7.30 Å)", "energy_meV_per_magnetic_atom": 38}]}, "ground_state": {"method": "r²SCAN", "program": "dft", "energy_above_hull_meV_per_atom": 59}, "notes_on_the_results": {"notes": ["By their coarse meshes of k-points, the list's energies can be several meV off.", "The magnetic order is undecided, since the lowest states are too close to rank with confidence. One of them has opposed spins and no net moment, and the values are for another.", "This is the lowest state found from 20 collinear starts. The list's distances and energies, per Cr or Ta atom, are from rougher runs with fewer k-points, on the structure relaxed from parallel spins. With the full k-points, and relaxed only where that promised a gain, the best other state of short period (spins opposed in none of the Cr–Ta pairs at 3.70 Å and all of Ta–Ta at 7.30 Å) lies 0.5 meV per Cr or Ta atom higher. An order that turns over less often, as with two layers up and two down, or unevenly, as with one spin in four, lies closer to parallel spins, at +0.3 meV per Cr or Ta atom with the full k-points, but isn't counted as the best other state. In the rougher runs, an opposed order at +0.5 meV per Cr or Ta atom has a gap in r²SCAN that is 0.08 eV wider than parallel spins'. The list leaves out further states, from +5.0 up.", "Calculated moments can open a gap as narrow as this crystal's in one that is really a metal, as r²SCAN's do in TaSe₂, though a real gap may also be wider."]}}